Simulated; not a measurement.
{"formula": "In2O3", "space_group": "R-3c", "property": "Seebeck coefficient against doping and temperature", "of": {"carriers": "electrons"}, "method": {"name": "Boltzmann equation at a constant relaxation time, on r²SCAN's bands with spin–orbit coupling", "program": "The DFT code and BoltzTraP2 26.3.1"}, "notes": ["BoltzTraP2 interpolated the bands from 196 k-points that symmetry leaves distinct, and misses further points near the edges by about 3 meV.", "Each mass is that of one parabolic band with as many electrons and the same conductivity or Seebeck coefficient.", "The values without an axis are for grains of all orientations side by side.", "While one sign of carrier conducts, the coefficient depends on how the relaxation time changes with energy, and not on its length. The second set of values has scattering in proportion to the density of states, which in doped crystals missed measurements by more, nearly always falling short, and sometimes had the wrong sign.", "The highest power factor is sought among the dopings of 10¹⁷ to 10²¹ per cm³ that give the coefficient the carriers' own sign, and leave the Fermi level within 0.5 eV of the gap.", "Doping only moves the Fermi level in the static crystal's bands, which is crude at 10²¹ per cm³. Phonon drag and polarons are left out, and whether the crystal can be so doped or so heated isn't calculated.", "The remaining notes are on the crystal's structure and ground state.", "The measured crystal that matches it was made under high pressure, and may be only metastable at normal pressure.", "A real form can lie above another if it is made at high pressure or temperature. DFT can also misrank two forms, as r²SCAN puts rutile above anatase, and hcp Co above bcc.", "The gap of an oxide of Zn, Cd, In or tetravalent Sn in r²SCAN is often half the real one."], "caution": "Some of these results are doubtful; see the notes after them.", "values": {"net_doping_per_cm3": [1e+18, 1e+19, 1e+20, 1e+21], "seebeck_coefficient_microvolt_per_K": {"300 K": [-283, -113, -29, null], "600 K": [-372, -186, -58, null], "900 K": [-427, -235, -85, null]}, "seebeck_coefficient_with_scattering_by_density_of_states_microvolt_per_K": {"300 K": [-234, -78, -14, null], "600 K": [-321, -140, -29, null], "900 K": [-373, -184, -46, null]}, "seebeck_coefficient_by_axis_microvolt_per_K": {"a": {"300 K": [-283, -113, -29, null], "600 K": [-372, -186, -58, null], "900 K": [-427, -235, -85, null]}, "c": {"300 K": [-283, -113, -29, null], "600 K": [-372, -185, -57, null], "900 K": [-426, -234, -84, null]}}, "conductivity_over_relaxation_time_1e18_per_ohm_m_s": {"300 K": [0.14, 1.4, 12, null], "600 K": [0.14, 1.3, 12, null], "900 K": [0.13, 1.3, 11, null]}, "conductivity_over_relaxation_time_by_axis_1e18_per_ohm_m_s": {"a": {"300 K": [0.14, 1.4, 12, null], "600 K": [0.14, 1.3, 12, null], "900 K": [0.13, 1.3, 11, null]}, "c": {"300 K": [0.14, 1.4, 11, null], "600 K": [0.14, 1.3, 11, null], "900 K": [0.13, 1.3, 11, null]}}, "fermi_level_above_the_conduction_band_bottom_eV": {"300 K": [-0.02, 0.08, 0.36, null], "600 K": [-0.09, 0.05, 0.36, null], "900 K": [-0.19, 0.01, 0.35, null]}, "conductivity_mass_in_electron_masses": {"300 K": [0.2, 0.2, 0.24, null], "600 K": [0.21, 0.21, 0.24, null], "900 K": [0.22, 0.22, 0.25, null]}, "seebeck_mass_in_electron_masses": {"300 K": [0.19, 0.19, 0.21, null], "600 K": [0.19, 0.2, 0.21, null], "900 K": [0.2, 0.2, 0.21, null]}, "highest_power_factor_over_relaxation_time_1e10_W_per_m_K2_s": {"300 K": 1.8, "600 K": 4.9, "900 K": 8.9}, "doping_at_that_power_factor_per_cm3": {"300 K": 8e+18, "600 K": 2e+19, "900 K": 4e+19}, "seebeck_coefficient_at_that_power_factor_microvolt_per_K": {"300 K": -129, "600 K": -135, "900 K": -135}, "gap_of_these_bands_eV": 1.8}, "structure": {"cell": {"a": 5.508, "c": 14.561}, "sites": [["In", "12c", 0, 0, 0.143], ["O", "18e", 0.2966, 0, 0.25]], "relaxed_in": "r²SCAN", "starting_structure": "a measured one from the Crystallography Open Database"}, "ground_state": {"method": "r²SCAN", "program": "dft", "energy_above_hull_meV_per_atom": 21, "magnetic_order": "none"}, "notes_on_the_results": {"notes": ["The bands have a gap of 1.80 eV, against a gap of 1.80 eV without spin–orbit coupling.", "Within 0.3 eV of their bottom, the conduction bands have minima at Γ (one valley).", "A null Seebeck coefficient at one doping is where the Fermi level would lie over 0.5 eV beyond the gap, which wasn't calculated.", "The remaining notes are on the crystal's structure and ground state.", "The crystal lies 21 meV per atom above another structure of this formula, a measured one (COD 2310009) in space group Ia-3."], "on_the_method": {"known_error": "In our only tests with gaps over 1 eV in r²SCAN, on three oxides and TiCoSb, whose gaps reach 2.2 eV, it fell short of all 14 measured coefficients, typically by a third."}}, "run_times": {"this_property": ["r²SCAN+SOC single point with band energies, 2 runs (10 atoms, 4×4×4 k-mesh): 13 s (bands at 22 k-points) and 30 s (bands at 44 k-points) on 4 vCPUs (Intel Xeon).", "r²SCAN+SOC single point with band energies (10 atoms, 4×4×4 k-mesh, bands at 162 k-points): 12 s on 16 vCPUs (AMD EPYC).", "BoltzTraP2, band interpolation and Boltzmann transport (10 atoms, 10 bands, 196 irreducible k-points): 6 s on 4 vCPUs (AMD EPYC).", "BoltzTraP2, band interpolation and search for valleys (10 atoms, 10 bands, 196 irreducible k-points): 3 s on 4 vCPUs (Intel Xeon).", "Together these used 6.7 vCPU-minutes."]}}